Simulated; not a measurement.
{"formula": "Ti3Pd4Al2", "space_group": "C2/m", "property": "altermagnetism and spin splitting", "method": {"name": "r²SCAN", "program": "dft", "known_error": "Its classing of a given order agreed with a second analysis for all 137 antiferromagnets in our tests, so it is as sure as the calculated order and structure."}, "notes": ["The remaining notes are on the crystal's structure and ground state.", "r²SCAN can give a metal moments that are too large, or that the real one lacks, and can choose the wrong order."], "caution": "The crystal's structure or ground state is in some doubt; see the notes after the results.", "structure": {"cell": {"a": 7.873, "b": 4.232, "c": 8.234, "beta": 95.33}, "sites": [["Ti", "2a", 0, 0, 0], ["Ti", "4i", 0.3256, 0, 0.4322], ["Pd", "4i", 0.0057, 0, 0.6725], ["Pd", "4i", 0.337, 0, 0.0974], ["Al", "4i", 0.3366, 0, 0.7778]], "relaxed_in": "r²SCAN", "starting_structure": "a calculated one from the Alexandria database"}, "values": {"is_altermagnet": false, "largest_spin_moment_within_a_sphere_μB": 0.68}, "ground_state": {"method": "r²SCAN", "program": "dft", "energy_above_hull_meV_per_atom": 10, "magnetic_order": "antiferromagnetic"}, "notes_on_the_results": {"notes": ["In the calculated order, spins are parallel out to 2.72 Å, and opposed in all of the Ti2–Ti2 pairs at 2.87 Å. An element's sites are numbered as they come in the structure. The real crystal's pattern can be another.", "It isn't an altermagnet, since a translation takes one spin's atoms to the other's, which makes the two spins' bands the same at every k-point. None of the orders that were searched is one.", "The remaining notes are on the crystal's structure and ground state.", "Against the structure on which the magnetic orders were first compared, the lowest one's relaxation strains the crystal by up to 5.3% and shifts atoms by up to 0.05 Å."]}}